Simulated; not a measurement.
{"formula": "Dy2OS2", "space_group": "Pnma", "property": "point defect", "of": {"defect": "Mg on Dy's site", "site": ["Dy", "4c", 0.1645, 0.25, 0.7557]}, "method": {"name": "r²SCAN supercell at one k-point, searched from several starting structures in PBEsol, corrected for its size, and set against HSE06's band edges", "program": "VASP 6.6.1, with our DFT code for the band edges and the permittivity, and pydefect 0.10.1 for the correction", "known_error": "Twenty-four acceptors' levels were 0.26 eV from measured ones on average, and mostly too deep, and localised holes were up to 0.8 eV too deep; formation energies were 0.5 eV off for Schottky and Frenkel pairs, nearly all in halides, and a like calculation of neutral oxygen vacancies was 0.8 eV off."}, "notes": ["Charges from +1 to −1 were calculated, in a supercell of 80 atoms whose images lie 10.1 Å apart. There, at one mean-value k-point, away from Γ, VASP relaxed nine defect structures with PBEsol, and then, with r²SCAN, the best at each charge that the defect held. A relaxation stops, often at its first step in the second functional, once it is predicted to gain under 4 meV more in the first or 8 meV in the second, and that gain is counted. One that runs out of steps may have up to 50 meV left. The size correction (after Kumagai and Oba) uses a static permittivity of 15.3 to 18.1 by axis. Of two sites it is on the one that is lowest at a charge of −1, by 0.77 eV in PBEsol. Its other charges were started only there, and on another site its levels may differ.", "Aligned by the mean electrostatic potential, HSE06's valence-band top lies 0.41 eV below r²SCAN's, and its conduction-band bottom 0.14 eV above r²SCAN's, whose gap is 2.58 eV with the supercell's settings. The 4f electrons of Dy are held in the core, so any band edge, level or trapping that they would bring is left out. Unless it is said below, a deep level stays put while those edges move, so its depth changes by that edge's shift.", "The remaining notes are on the crystal's structure and ground state.", "Dy is calculated as trivalent, with its 4f electrons held in the core, so their moment and levels are left out. Its PAW file is pslibrary's, regenerated with an added f projector that was set by agreement with VASP.", "The gap in r²SCAN is usually too narrow, but the 4f levels that are left out, above all Pr's and Tb's, can really lie inside a wide gap, and make the real one narrower still."], "caution": "Some of these results are doubtful; see the notes after them.", "structure": {"cell": {"a": 15.536, "b": 3.796, "c": 6.727}, "sites": [["Dy", "4c", 0.0408, 0.25, 0.2054], ["Dy", "4c", 0.1645, 0.25, 0.7557], ["O", "4c", 0.0307, 0.25, 0.8689], ["S", "4c", 0.3187, 0.25, 0.5454], ["S", "4c", 0.4004, 0.25, 0.0133]], "relaxed_in": "r²SCAN", "starting_structure": "a measured one from the Crystallography Open Database"}, "values": {"host_band_gap_eV": 3.13, "stable_charges": [0, -1], "further_charges_may_be_stable": true, "transition_levels": [{"charges": "0/-1", "above_valence_band_eV": 0.48, "below_conduction_band_eV": 2.65, "kind": "hole localised at the defect"}], "formation_energy_with_fermi_level_at_valence_band_top_eV": {"0": 1.37, "-1": 1.85}, "formation_energy_with_fermi_level_in_mid_gap_eV": 0.29, "growth_for_these_energies": {"favours_the_defect": "most", "chemical_potentials_from_elements_at_0_K_eV": {"Mg": -3.31, "Dy": -5.96}, "in_equilibrium_with": ["the phases into which the crystal would decompose, in its place", "solid Dy₂S₃ (structure by analogy)", "solid Dy₆S₁₁ (structure by analogy)", "solid MgS from the Materials Project"]}, "unpaired_electrons_outside_4f_shells": {"0": 1, "-1": 0}, "capture_of_a_carrier": {"charge_before": 0, "captures": "electron", "zero_phonon_line_eV": 2.65, "relaxation_energy_eV": 0.87, "mean_phonon_energy_meV": 32, "huang_rhys_factor": 27.2, "classical_barrier_to_nonradiative_capture_eV": 0.91, "emission_peak_if_radiative_eV": 1.78, "emission_width_at_300_K_eV": 0.53}}, "ground_state": {"method": "r²SCAN", "program": "our DFT code", "energy_above_hull_meV_per_atom": 12, "magnetic_order_without_4f_moments": "none"}, "notes_on_the_results": {"notes": ["At the level (0/−1) the hole is localised on a pair of S that were 3.44 Å apart. Its energy is taken from the orbital that it empties, in the distorted cell with that orbital filled, since r²SCAN would spread it out, and moves with the valence-band top from r²SCAN to HSE06. It isn't known whether the defect can turn positive, since no starting structure put a second hole into the first one's distortion.", "At a charge of −1, it has 1 O at 2.07 Å and 5 S at 2.60 to 2.77 Å, where Dy had 1 O at 2.21 Å and 5 S at 2.70 to 2.78 Å. At a charge of 0 the defect has the localised hole. It is shared by two S, which close from 3.44 to 2.96 Å and hold 33% and 32% of its orbital.", "These energies put the crystal 12 meV per atom above its competing phases of other formulas, which is within the functional's error, so it is taken as level with them, which narrows the chemical potentials' range or fixes them.", "At a charge of 0 the defect can capture an electron from the conduction-band bottom, which frees 2.65 eV. The atoms then move, by 3.9 amu^½ Å in mass-weighted distance, and give 0.87 eV to phonons, so the emission peaks at 1.78 eV. Of that relaxation, 0.18 eV is the correction for the cell's size, mostly for the ions' polarisation beyond it. The motion and its forces are only those within the cell. By the forces that set off that motion, the phonons' mean energy is 32 meV, and so the Huang–Rhys factor is 27. That makes the band 0.39 eV wide at half its height in the cold, and 0.53 eV at 300 K. The two states' parabolas cross 0.91 eV up, which is the classical barrier to capture without light. Any error in HSE06's gap passes into these energies. Stiff modes rule the phonons' mean energy, so the Huang–Rhys factor is a lower bound. In our tests in GaN, this method's emission peaks were 0.15 to 0.9 eV too low.", "O₂ is taken as no richer than at 1000 K and 1 bar, and all else is at 0 K. With the Fermi level less than 1.28 eV below the conduction-band bottom its energy is below zero, so it would form until it had pushed the Fermi level back.", "Only the nearest neighbours are listed, so longer bonds may be left out. HSE06 often makes so wide a gap too narrow, by a few tenths of an eV or, in the widest, by over 2 eV, so levels may lie further from one edge or both than is given, and one just inside the true gap may be missed. The edges' error also passes into the formation energies of charged states, and of those with a shallow or localised carrier.", "Another form of this crystal is 3 meV per atom lower, so this one may be unstable to a distortion that this supercell can't hold."]}, "run_times": {"this_property": ["Our DFT code, r²SCAN single point (20 atoms, 24 k-points): 19 s on 4 vCPUs (Intel Xeon).", "Our DFT code, HSE06 single point (20 atoms, 24 k-points): 2.0 min on 16 vCPUs (AMD EPYC).", "Our DFT code, r²SCAN single point with band energies (20 atoms, 64 k-points, bands at 4 k-points): 28 s on 4 vCPUs (Intel Xeon).", "Our DFT code, r²SCAN DFPT Γ-point phonons, permittivity and Born charges with their ground state (20 atoms, 40 k-points, 384-point k-mesh for the field's response in a reduced basis): 12 min on 16 vCPUs (AMD EPYC).", "pydefect, finite-size charge corrections, 17 runs: 1 to 5 s each on 4 vCPUs, summing to 41 s.", "Its runs, timed or not, include those on the perfect crystal, and any on an element, but not those behind its hull of competing phases."]}}